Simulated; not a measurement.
{"formula": "Mn2AsTe", "space_group": "P-6m2", "property": "magnetic moments under pressure", "method": {"name": "r²SCAN, from cells of slightly less and more volume with the shape and atoms relaxed, at 0 K", "program": "dft", "known_error": "In our tests of r²SCAN on three strongly magnetic metals, the net moment's fall with pressure was within 12% of the measured one in two of them, but three times too small in YFe₂, and in 29 crystals whose d ln m/d ln V was 1 or more, another meta-GGA found no magnetic order in half, and typically differed by a factor of two in the rest."}, "notes": ["r²SCAN can give V, Cr or Mn moments that are too large, or that the real metal lacks, and may then make it far too soft. In one test, on ten metals in which a third or more of the atoms were of those elements and had at least 1 μB, three bulk moduli were 24 to 43% below the measured ones, and the rest within 18%.", "The values leave out spin–orbit coupling.", "The remaining notes are on the crystal's structure and ground state.", "r²SCAN can give a metal moments that are too large, or that the real one lacks, and can choose the wrong order.", "r²SCAN's large moments on Mn made several metals' volumes over 5% too large in our tests."], "caution": "The crystal's structure or ground state is in some doubt; see the notes after the results.", "structure": {"cell": {"a": 3.934, "c": 6.222}, "sites": [["Mn", "2g", 0, 0, 0.2237], ["As", "1c", "1/3", "2/3", 0], ["Te", "1f", "2/3", "1/3", 0.5]], "relaxed_in": "r²SCAN", "starting_structure": "a guess, made by putting other elements into a known structure and scaling its cell"}, "values": {"log_moment_slope_with_log_volume": 0.43, "hydrostatic_bulk_modulus_GPa": 63.9}, "ground_state": {"method": "r²SCAN", "program": "dft", "energy_above_hull_meV_per_atom": 124, "magnetic_order": "antiferromagnetic"}, "notes_on_the_results": {"notes": ["With 2% less and more volume (steps of 0.02 in ln V), and the shape and atoms relaxed, in the same magnetic order, the pressure changes by +1.33 and −1.23 GPa, which is a bulk modulus of 63.9 GPa. Each 1% of volume changes a by 0.33% and c by 0.35%.", "The integral of the spin density's size, which is 2.22 μB per atom, changes by −0.87% when squeezed and by +0.84% when stretched, so d ln m/d ln V is 0.43.", "The remaining notes are on the crystal's structure and ground state.", "In its magnetic order, a distortion strains the crystal by up to 0.4% and shifts atoms by up to 0.02 Å, which is averaged out in the structure that is given."]}, "run_times": {"this_property": ["r²SCAN relaxation in a fixed cell, 8 runs (16 atoms, 256 k-points, spin-polarised): from 25 s (1 step) to 95 s (3 steps) on 16 vCPUs, summing to 7.4 min."]}}